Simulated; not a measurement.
{"formula": "Ag2SiTe3", "space_group": "Cmc2_1", "property": "Seebeck coefficient against doping and temperature", "of": {"carriers": "electrons"}, "method": {"name": "Boltzmann equation at a constant relaxation time, on r²SCAN's bands with spin–orbit coupling and without rVV10", "program": "The DFT code and BoltzTraP2 26.3.1", "known_error": "In our tests on 18 doped crystals with gaps under 1 eV in r²SCAN, it missed 76 measured coefficients by 24 μV/K in the median, and nine in ten by under 100."}, "notes": ["BoltzTraP2 interpolated the bands from 233 k-points that symmetry leaves distinct, and misses further points near the edges by about 2 meV.", "Each mass is that of one parabolic band with as many electrons and the same conductivity or Seebeck coefficient. Those are of the electrons alone, and count the undoped crystal's own among them.", "The values without an axis are for grains of all orientations side by side.", "While one sign of carrier conducts, the coefficient depends on how the relaxation time changes with energy, and not on its length. The second set of values has scattering in proportion to the density of states, which in doped crystals missed measurements by more, nearly always falling short, and sometimes had the wrong sign.", "The highest power factor is sought among the dopings of 10¹⁷ to 10²¹ per cm³ that give the coefficient the carriers' own sign, and leave the Fermi level within 0.5 eV of the gap.", "Doping only moves the Fermi level in the static crystal's bands, which is crude at 10²¹ per cm³. Phonon drag and polarons are left out, and whether the crystal can be so doped or so heated isn't calculated.", "The remaining notes are on the crystal's structure and ground state.", "r²SCAN+rVV10 puts Cu's and Ag's filled d levels too high, so such a compound's gap is typically 0.6 to 1.1 eV too narrow, and can close."], "caution": "Some of these results are doubtful; see the notes after them.", "values": {"net_doping_per_cm3": [1e+18, 1e+19, 1e+20, 1e+21], "seebeck_coefficient_microvolt_per_K": {"300 K": [-395, -245, -145, -47], "600 K": [-604, -412, -236, -90], "900 K": [-190, -464, -294, -122]}, "seebeck_coefficient_with_scattering_by_density_of_states_microvolt_per_K": {"300 K": [-235, -60, 29, 20], "600 K": [-412, -218, -48, 14], "900 K": [-259, -308, -130, -8]}, "seebeck_coefficient_by_axis_microvolt_per_K": {"a": {"300 K": [-412, -262, -153, -47], "600 K": [-612, -418, -239, -84], "900 K": [-296, -468, -290, -110]}, "b": {"300 K": [-427, -273, -153, -49], "600 K": [-616, -422, -241, -83], "900 K": [-136, -459, -291, -109]}, "c": {"300 K": [-374, -224, -135, -46], "600 K": [-592, -400, -231, -99], "900 K": [-157, -464, -299, -137]}}, "conductivity_over_relaxation_time_1e18_per_ohm_m_s": {"300 K": [0.096, 0.78, 5.1, 27], "600 K": [0.043, 0.42, 3.6, 22], "900 K": [0.073, 0.28, 2.5, 18]}, "conductivity_over_relaxation_time_by_axis_1e18_per_ohm_m_s": {"a": {"300 K": [0.079, 0.67, 4.8, 27], "600 K": [0.039, 0.38, 3.4, 21], "900 K": [0.061, 0.26, 2.4, 16]}, "b": {"300 K": [0.059, 0.52, 3.9, 22], "600 K": [0.031, 0.31, 2.8, 17], "900 K": [0.059, 0.21, 1.9, 13]}, "c": {"300 K": [0.15, 1.2, 6.6, 33], "600 K": [0.057, 0.55, 4.7, 27], "900 K": [0.1, 0.36, 3.3, 23]}}, "undoped_seebeck_coefficient_microvolt_per_K": {"600 K": -37, "900 K": 33}, "undoped_seebeck_coefficient_with_scattering_by_density_of_states_microvolt_per_K": {"600 K": -341, "900 K": -130}, "undoped_seebeck_coefficient_by_axis_microvolt_per_K": {"a": {"600 K": -222, "900 K": -94}, "b": {"600 K": 8, "900 K": 93}, "c": {"600 K": 36, "900 K": 68}}, "undoped_conductivity_over_relaxation_time_1e18_per_ohm_m_s": {"600 K": 0.0028, "900 K": 0.069}, "undoped_conductivity_over_relaxation_time_by_axis_1e18_per_ohm_m_s": {"a": {"600 K": 0.0022, "900 K": 0.053}, "b": {"600 K": 0.0022, "900 K": 0.057}, "c": {"600 K": 0.0041, "900 K": 0.098}}, "undoped_carriers_of_each_sign_per_cm3": {"600 K": 3.4e+16, "900 K": 1.2e+18}, "fermi_level_above_the_conduction_band_bottom_eV": {"300 K": [-0.03, 0.03, 0.11, 0.24], "600 K": [-0.2, -0.08, 0.05, 0.21], "900 K": [-0.35, -0.21, -0.03, 0.18]}, "conductivity_mass_in_electron_masses": {"300 K": [0.29, 0.36, 0.55, 1.0], "600 K": [0.66, 0.68, 0.78, 1.3], "900 K": [1.0, 1.1, 1.1, 1.6]}, "seebeck_mass_in_electron_masses": {"300 K": [0.47, 0.65, 1.3, 1.6], "600 K": [1.2, 1.2, 1.4, 1.6], "900 K": [1.5, 1.5, 1.5, 1.5]}, "highest_power_factor_over_relaxation_time_1e10_W_per_m_K2_s": {"300 K": 12, "600 K": 24, "900 K": 31}, "doping_at_that_power_factor_per_cm3": {"300 K": 2e+20, "600 K": 3e+20, "900 K": 4e+20}, "seebeck_coefficient_at_that_power_factor_microvolt_per_K": {"300 K": -115, "600 K": -159, "900 K": -179}, "gap_of_these_bands_eV": 0.76}, "structure": {"cell": {"a": 13.09, "b": 7.636, "c": 7.179}, "sites": [["Ag", "8b", 0.159, 0.1581, 0], ["Si", "4a", 0, 0.3399, 0.472], ["Te", "4a", 0, 0.3473, 0.8393], ["Te", "8b", 0.1593, 0.186, 0.3817]], "relaxed_in": "r²SCAN+rVV10", "starting_structure": "a calculated one from the Alexandria database"}, "ground_state": {"method": "r²SCAN+rVV10", "program": "dft", "energy_above_hull_meV_per_atom": 22, "magnetic_order": "none"}, "notes_on_the_results": {"notes": ["The undoped crystal's own electrons and holes change the coefficient by 10 μV/K or more up to 10¹⁹ per cm³ at 900 K, and the second set's often at heavier doping and lower temperature too. Those values hang on the gap, and on giving electrons and holes the same relaxation time. r²SCAN usually makes a gap too narrow. HSE06 gives these bands a gap of 1.12 eV.", "The bands have a gap of 0.76 eV, against a gap of 0.87 eV without spin–orbit coupling.", "Within 0.3 eV of their bottom, the conduction bands have minima at Γ (one valley), at a point near k = (0, 0.67, 0.27) (4 valleys, in one spin–orbit branch, 0.07 eV higher), at a point near k = (0.02, 0.65, 0.27) (4 valleys, in one spin–orbit branch, 0.10 eV higher), at the zone-boundary point k = (0, 0, 0.5) (one valley, shared by 2 bands, 0.28 eV higher) and further off at other points. Here k is in the reciprocal axes of the conventional cell. Valleys with a barrier of under 15 meV between them count as one. Where the coupling parts the spins, a valley that is named for a point may lie beside it.", "The undoped values hang on the gap, and the coefficient above all on the assumption that electrons and holes have the same relaxation time. At 900 K the two sets disagree even in its sign, so the bands alone don't settle it. At 600 K they hold only for a perfect crystal, since a real one's defects can outnumber so few carriers. At 300 K the gap is too wide for the sums to give them.", "The remaining notes are on the crystal's structure and ground state.", "Another structure of this formula, one built by analogy with a form of Ag₂SiS₃, in space group P2_1/c, lies 7 meV per atom below the crystal."]}, "run_times": {"this_property": ["r²SCAN single point, 2 runs (12 atoms): 13 s (36 k-points) and 26 s (120 k-points) on 4 vCPUs (AMD EPYC).", "r²SCAN single point with band energies (12 atoms, 72 k-points, bands at 76 k-points): 19 s on 16 vCPUs (AMD EPYC).", "r²SCAN single point with band energies, 2 runs (12 atoms, 72 k-points): 18 s (bands at 7 k-points) and 19 s (bands at 11 k-points) on 4 vCPUs (AMD EPYC).", "r²SCAN+SOC single point with band energies, 4 runs (12 atoms, 60 k-points): from 32 s (bands at 35 k-points) to 1.7 min (bands at 128 k-points) on 16 vCPUs (AMD EPYC), summing to 4.0 min.", "BoltzTraP2, band interpolation and Boltzmann transport (12 atoms, 18 bands, 233 irreducible k-points): 10 s on 4 vCPUs (Intel Xeon).", "BoltzTraP2, band interpolation and search for valleys (12 atoms, 18 bands, 233 irreducible k-points): 8 s on 4 vCPUs (Intel Xeon).", "Together these used 75 vCPU-minutes."]}}